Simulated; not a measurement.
{"property": "adsorption energy", "adsorbate": "NO", "adsorbate_name": "nitric oxide", "adsorbate_formula": "NO", "surface": "TiN(111), with a full layer of O in the places of the next N", "series": ["Adsorption of light diatomic gases on TiN(111), with a full layer of O in the places of the next N, changing the molecule", "Adsorption of NO on TiN(111), changing how the surface is ended"], "definition": "The energy of the slab with one adsorbate, less those of the relaxed clean slab and the free adsorbate, so that a negative one means binding. It has no zero-point, thermal or spin–orbit term.", "method": "Plane-wave PAW DFT, with a dipole correction and Gaussian smearing of 0.2 eV, extrapolated to none. r²SCAN+rVV10 relaxed the slabs at a cutoff of 570 eV with a shifted 2×2 mesh, and their energies are single points with a shifted 3×3 mesh. rev-vdW-DF2, vdW-DF2 and RPBE each relaxed the lowest structure and its references again, with no search of its own (so a looser form may be lower in it) and with the slab scaled to its own lattice, at 510 eV (570 for vdW-DF2). The free adsorbate is in a box, at Γ with 0.01 eV of smearing. The DFT code's cutoffs are the middle of a smooth edge, and its single points have its search for lower electronic states. Its runs with the adsorbate are spin-polarised, with a free moment.", "slab": "The slab was cut from the bulk crystal, with 7 atomic layers, of which 4 are Ti. The lowest 3 are held at the bulk's places. A held layer of O covers its back. Its cell has 48 Ti, 36 N and 24 O, and one adsorbate on one side, which is 1.08 per nm².", "search": "The learned potential PET-MAD with D3 and another learned potential proposed poses from 208 starts and 24 further moves. DFT took a few steps in 10 trials, and went on to relax 4. The search was for the whole molecule, and didn't look for its reactions, whose products may lie much lower. Starts were put in contact, so a barrier may lie between the gas and a structure here.", "known_errors": "This sort of face wasn't checked against measurements. On others r²SCAN+rVV10 mostly bound small adsorbates too strongly, with mean errors of 23% for atoms, radicals and CO on bare metals, 31% for other molecules there and 41% on bare conducting compounds. Against the RPA on its own structures, on Cu, Ru, Mo and TiN, r²SCAN+rVV10 bound molecules more strongly by 0.42 eV on average (44%, in 38 cases), and atoms and radicals by 0.45 eV (12%, in 17). rev-vdW-DF2 did so by 21% and 13%. In 70 random cases, two searches that were at least as thorough as this one differed by over 0.05 eV in five (by up to 1.2 eV, or about 50%), and in a sixth only one of them found a minimum with the molecule whole. So a lower structure is missed in a few per cent or more. In 25 cases, 1.3 to 2 times the area moved the energy by 0.02 eV on average (1%), and 0.19 at most. On ten metallic faces two more held layers moved CO's and O's energies by 0.06 eV on average (2%), and by 0.13 at most.", "notes": ["The full, ordered layer is an idealised ending."], "adsorption_energy_eV": {"r²SCAN+rVV10": -1.04, "rev-vdW-DF2": -0.92, "vdW-DF2": -1.59, "RPBE": -0.91}, "agreement": "The 4 functionals agree on the sign. They span 0.68 eV, or 65% of r²SCAN+rVV10's value.", "in_r²SCAN+rVV10": {"geometry": {"about": "A bond here is a distance within 0.4 Å of the sum of two covalent radii, or 0.3 Å with H.", "binding": "Its N is bonded to 1 Ti of the surface. Within the slab 3 Ti–N bonds opened.", "bonds_to_the_surface": {"adsorbate N to surface Ti (which had 3 N and 3 O among its neighbours)": {"ang": [1.89], "bond_index_ICOBI": [1.01]}}, "height_of_its_lowest_N_over_the_outermost_O_ang": 2.58, "its_most_changed_bonds_free_and_adsorbed_ang": {"N–O": [[1.146, 1.174]]}, "largest_move_in_the_slab_but_for_H_ang": {"Ti": 1.65}, "shortest_distance_to_its_periodic_images_ang": 10.35}, "parts_of_the_energy_eV": {"straining_the_slab": 1.66, "straining_the_adsorbate": 0.04, "joining_the_two_in_those_shapes": -2.74}, "rVV10's_term_within_the_whole_eV": 0.01, "bader_charges_e": {"net_on_the_adsorbate's_atoms": -0.43, "at_its_closest_bonds_before_and_after": {"adsorbate N": [0.45, -0.07], "surface Ti (which had 3 N and 3 O among its neighbours)": [2.09, 2.15]}}, "dipole_of_the_free_adsorbate_debye": 0.18, "work_function_clean_and_covered_eV": [5.64, 5.25], "d_band_centre_of_the_clean_site_from_the_fermi_level_eV": {"Ti": 0.69}, "moments_muB": {"free_adsorbate": 1.0, "clean_slab": 0.0, "slab_with_the_adsorbate": 1.8, "of_which_on_the_adsorbate_by_hirshfeld": 1.36, "largest_on_an_atom_of_the_slab": {"Ti": 0.37}}, "vibrations": {"about": "Harmonic and unscaled. The slab is fixed but for atoms bonded to the adsorbate (unless 6.5 or more times as heavy as their partner), so some modes are partly the slab's. The zero-point change is with all of it fixed. The adsorbed list has only modes with over 12% of their kinetic energy on the adsorbate. Modes against the surface are rough, and those under 100 cm⁻¹ aren't listed.", "free_per_cm": [1957], "adsorbed_per_cm": [1753, 506, 213, 212, 184], "change_of_zero_point_energy_on_adsorption_eV": 0.04}, "other_relaxed_structures": [{"binding": "Its N is bonded to 1 Ti of the surface; its O is bonded to 1 Ti of the surface. Within the slab 3 Ti–N bonds opened.", "closest_bonds": ["adsorbate N to surface Ti (which had 3 N and 3 O among its neighbours), 1.89 Å", "adsorbate O to surface Ti (which had 3 N and 3 O among its neighbours), 1.92 Å"], "moment_muB": 0.89, "energy_from_the_same_zero_eV": -0.89}, {"binding": "Its N is bonded to 2 Ti of the surface; its O is bonded to 1 Ti of the surface. Within the slab 6 Ti–N bonds opened.", "closest_bonds": ["adsorbate N to surface Ti (which had 3 N and 3 O among its neighbours), 1.80 Å", "adsorbate O to surface Ti (which had 3 N and 3 O among its neighbours), 1.89 Å"], "moment_muB": 0.0, "energy_from_the_same_zero_eV": -0.82}, {"binding": "No atom of it is within bonding distance of the surface, and it has no ordinary hydrogen bond.", "moment_muB": 0.85, "energy_from_the_same_zero_eV": -0.22}], "structure": {"about": "In Å, from the slab's nearest atom, with z along the outward normal.", "cell_ang": [[10.347, 0.0, 0.0], [-5.174, 8.961, 0.0], [0.0, 0.0, 26.0]], "adsorbate": ["N 0.00 0.00 1.89", "O 0.00 -0.01 3.06"], "nearest_atoms_of_the_slab": ["Ti 0.00 0.00 0.00", "O 1.76 0.00 -0.60", "O -0.88 -1.52 -0.60", "O -0.88 1.52 -0.59", "O 1.72 -2.99 -0.71", "O -3.45 0.00 -0.71", "O 1.72 2.99 -0.72", "Ti 2.54 -1.47 -1.72", "Ti 0.01 -2.93 -1.73", "Ti -2.54 -1.46 -1.73", "N 0.89 1.54 -2.94", "N -1.78 0.00 -2.94", "N 0.89 -1.54 -2.94"]}}, "as_the_other_functionals_relaxed_it": {"rev-vdW-DF2": {"lattice_longer_by_percent": 0.1, "bond_from_its_N_to_Ti_ang": 1.88}, "vdW-DF2": {"lattice_longer_by_percent": 2.5, "bond_from_its_N_to_Ti_ang": 1.9}, "RPBE": {"lattice_longer_by_percent": 1.2, "bond_from_its_N_to_Ti_ang": 1.9}}, "orbital_levels_from_the_vacuum_eV": {"about": "An empty level within 1.2 eV of the vacuum is left out.", "r²SCAN+rVV10": {"free_adsorbate": {"highest_filled": -4.91, "lowest_empty": -3.91}}}, "runs_below": "They are those on the slab with its adsorbate, and any that ran out of memory. The references' had like inputs, and are left out with their warnings. The first steps were stopped after six on purpose, which the DFT code can call a failure.", "run_times": ["relaxations with a learned potential, and not DFT (110 atoms): 25 s on one shared H100.", "search for poses with the learned potential PET-MAD-S 1.6.0 and D3 (110 atoms): 553 s on 16 vCPUs (Intel Xeon).", "r²SCAN+rVV10 first steps from several poses in the DFT code, 3 runs (110 atoms): 1,215 to 6,377 s each on 8 vCPUs (AMD EPYC, Intel Xeon).", "r²SCAN+rVV10 relaxation, 4 runs (110 atoms): 164 to 274 s each on 8 vCPUs (AMD EPYC, Intel Xeon).", "run in the DFT code that needed more memory: 495 s on 8 vCPUs (Intel Xeon).", "r²SCAN+rVV10 forces at displaced structures, for vibrations, in the DFT code (110 atoms): 1,073 s on 16 vCPUs (AMD EPYC).", "r²SCAN+rVV10 single point, 3 runs (110 atoms): 346 to 1,740 s each on 16 vCPUs (AMD EPYC, Intel Xeon).", "r²SCAN+rVV10 single point (110 atoms): 522 s on 8 vCPUs (Intel Xeon).", "rev-vdW-DF2 relaxation (110 atoms): 255 s on 8 vCPUs (AMD EPYC).", "rev-vdW-DF2 single point (110 atoms): 675 s on 16 vCPUs (Intel Xeon).", "vdW-DF2 relaxation (110 atoms): 488 s on 8 vCPUs (Intel Xeon).", "vdW-DF2 single point (110 atoms): 429 s on 16 vCPUs (AMD EPYC).", "RPBE relaxation (110 atoms): 246 s on 8 vCPUs (Intel Xeon).", "RPBE single point (110 atoms): 362 s on 16 vCPUs (AMD EPYC)."]}